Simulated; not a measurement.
{"formula": "Fe15Co", "space_group": "Pm-3m", "property": "phonon-limited electrical resistivity", "method": {"name": "Harmonic phonons and their coupling to each spin's electrons by linear response in PBEsol, without spin–orbit coupling, and then the Boltzmann equation with the spins held in the ground state's order, whose result our own script scales to the converged plasma energies", "program": "dft", "known_error": "It leaves out magnons and disorder of the spins, and in our tests it gave 0.24 to 0.79 times the measured resistivities of seven magnets that are ordered at 300 K, and Fe's current a polarisation of 21%, against 77% measured in a film (arXiv:2412.20531)."}, "notes": ["Its metals are perfectly ordered here, and a real alloy of them may not be. The resistivity is the ordered model's. Scattering by disorder is left out, and can far outweigh the phonons', so the disordered alloy's may be many times higher.", "The mesh of phonons stands for a supercell 11 Å wide.", "The current is shared between the spins by Ziman's formula, as if only phonons scattered, and no collision flipped a spin.", "Magnons and disorder of the spins are left out. They add to the resistivity and mix the two spins' currents, the more so the nearer the ordering temperature is, which isn't calculated here.", "A magnet's phonons are interpolated plainly, with no correction from the mesh for the Fermi surface, which can put λ a fifth or more off.", "These numbers are for spins that are held in order, which can itself make directions differ. If the real crystal orders only below 300 K, or not at all, then at 300 K its current isn't polarised, and any disordered moments may scatter more than the phonons do.", "It's in PBEsol since we don't run r²SCAN's linear response on magnets.", "The remaining notes are on the crystal's structure and ground state.", "r²SCAN puts the magnetic metals Cr, Fe and Co too low in energy beside many of their compounds, so one that has been made can seem unstable, most of all where that element is among its competing phases.", "r²SCAN can give a metal moments that are too large, or that the real one lacks, and can choose the wrong order."], "caution": "Some of these results are doubtful; see the notes after them.", "structure": {"cell": {"a": 5.709}, "sites": [["Fe", "1a", 0, 0, 0], ["Fe", "3c", 0, 0.5, 0.5], ["Fe", "3d", 0.5, 0, 0], ["Fe", "8g", 0.252, 0.252, 0.252], ["Co", "1b", 0.5, 0.5, 0.5]], "relaxed_in": "r²SCAN", "starting_structure": "a calculated one from the Materials Project"}, "values": {"resistivity_300K_microohm_cm": 10, "current_weighted_mean_free_path_300K_nm": 9.0, "currents_spin_polarisation_towards_the_majority_percent": 10, "carriers_by_spin": {"majority": {"plasma_energy_eV": 4.1, "states_at_fermi_level_per_eV_per_atom": 0.71, "electron_phonon_coupling_lambda": 0.31, "transport_electron_phonon_coupling": 0.32}, "minority": {"plasma_energy_eV": 3.4, "states_at_fermi_level_per_eV_per_atom": 0.26, "electron_phonon_coupling_lambda": 0.26, "transport_electron_phonon_coupling": 0.28}}}, "ground_state": {"method": "r²SCAN", "program": "dft", "energy_above_hull_meV_per_atom": 3, "magnetic_order": "ferromagnetic"}, "notes_on_the_results": {"notes": ["The values aren't for the structure given, but for the one to which it relaxes again in PBEsol, where its volume is 6.6% smaller. The moments within its atoms' spheres are 21% below the ground state's, and its net moment is 34.16 μB per formula unit, against the ground state's 41.19.", "Any mean free path isn't scaled to the converged plasma energies, and its convergence wasn't checked. With an eighth of the points on the mesh for the Fermi surface, the resistivity differs by 1%. For a spin that carries much of the current, the density of states on the mesh for the Fermi surface is 6% above the converged one, so λ is probably about as much too high. The phonons' own mesh wasn't refined."]}, "run_times": {"this_property": ["PBEsol single point, 2 runs (16 atoms, spin-polarised): 15 s (54 k-points) and 34 s (500 k-points) on 4 vCPUs (Intel Xeon).", "PBEsol relaxation (16 atoms, 256 k-points, spin-polarised, 6 steps): 20 s on 16 vCPUs (AMD EPYC).", "PBEsol DFPT electron–phonon coupling with its ground state and Boltzmann resistivity (16 atoms, 6×6×6 k-mesh, 2×2×2 q-mesh, 16×16×16 fine k- and q-mesh, spin-polarised): 1.7 h on 60 vCPUs (Intel Xeon).", "Together these used 101 vCPU-hours."]}}